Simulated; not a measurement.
{"series": "Core levels after adsorption of MeCHO on hydroxylated amorphous oxides", "what_changes": "the oxide", "about": "These values are gathered from the members' own records, and the series may have further members that aren't given here. A pair of members is compared in the methods that have both. The methods disagree on it if two put it in opposite orders, each by more than any stated margin, and it's otherwise too close to tell if one is within that margin. Signs are counted likewise. A percentage is null where the mean size is within the margin. Agreement between methods doesn't show that they're right.", "quantities": [{"quantity": "O 1s binding energy from the clean face's vacuum level, in eV", "methods_and_checks": ["Plane-wave PAW DFT in VASP 6.6.1, as the difference of total energies with and without a core hole, corrected on a surface for the hole's periodic images. Each functional takes the same structure, which r²SCAN+rVV10 in our DFT code relaxed, mostly from a learned potential's proposal. Each element's binding energies are tied to one measured line, so the functionals' agreement on their size shows little, and it's their changes between members that test them. The runs have a frozen core, and on our test molecules r²SCAN's 2p shifts of Al, Si, P and S were on average 6 to 7% larger than all-electron PySCF's, by up to 0.6 eV, and some metals' were off by as large a share or more. A small shift whose initial- and final-state parts nearly cancel can be off by a larger one. A member with unlike atoms of an element gives the sort that its note names. Unless the quantity names an element, that atom can be of another element from one member to the next, as the one that binds comes first. Outside metals each face has its own zero, its vacuum level, so a change of binding energy between faces includes that of their potentials, and spectra wouldn't show it as it stands. Members can differ in their site and coverage, and their own records have the known errors."], "members": [{"member": "amorphous Al₂O₃ with 7.2 OH per nm²", "note": "1s of O in MeCHO, bonded to C, and to Al of the surface; its own record has a doubt. Its energy was slow to settle, probably as electrons drifted into a level that the hole pulls down, so every functional's value may include some or all of that transfer. Its values, but for PBEsol's, are from a second start, which stops sooner, with less transfer of electrons, and where a transfer is real the first may be the better.", "HSE06": 538.95, "PBEsol": 538.74}, {"member": "amorphous SiO₂ with 4.1 OH per nm²", "note": "1s of O in MeCHO (which has no bond to the surface), bonded to C; its own record has a doubt; its sort is unchecked against measurements. Its energy was slow to settle, probably as electrons drifted into a level that the hole pulls down, so every functional's value may include some or all of that transfer.", "HSE06": 539.05, "PBEsol": 539.09}, {"member": "amorphous HfO₂ with 6.7 OH per nm²", "note": "1s of O in MeCHO, bonded to C, and to 2 Hf of the surface; its sort is unchecked against measurements", "r²SCAN": 535.92, "HSE06": 535.93, "PBEsol": 536.02}]}, {"quantity": "shift from free MeCHO's O bonded to C, in eV", "methods_and_checks": ["Plane-wave PAW DFT in VASP 6.6.1, as the difference of total energies with and without a core hole, corrected on a surface for the hole's periodic images. Each functional takes the same structure, which r²SCAN+rVV10 in our DFT code relaxed, mostly from a learned potential's proposal. Each element's binding energies are tied to one measured line, so the functionals' agreement on their size shows little, and it's their changes between members that test them. The runs have a frozen core, and on our test molecules r²SCAN's 2p shifts of Al, Si, P and S were on average 6 to 7% larger than all-electron PySCF's, by up to 0.6 eV, and some metals' were off by as large a share or more. A small shift whose initial- and final-state parts nearly cancel can be off by a larger one. A member with unlike atoms of an element gives the sort that its note names. Unless the quantity names an element, that atom can be of another element from one member to the next, as the one that binds comes first. Outside metals each face has its own zero, its vacuum level, so a change of binding energy between faces includes that of their potentials, and spectra wouldn't show it as it stands. Members can differ in their site and coverage, and their own records have the known errors."], "members": [{"member": "amorphous Al₂O₃ with 7.2 OH per nm²", "note": "1s of O in MeCHO, bonded to C, and to Al of the surface; counted from free MeCHO's O bonded to C; its own record has a doubt. Its energy was slow to settle, probably as electrons drifted into a level that the hole pulls down, so every functional's value may include some or all of that transfer. Its values, but for PBEsol's, are from a second start, which stops sooner, with less transfer of electrons, and where a transfer is real the first may be the better.", "HSE06": 0.49, "PBEsol": 0.18}, {"member": "amorphous SiO₂ with 4.1 OH per nm²", "note": "1s of O in MeCHO (which has no bond to the surface), bonded to C; counted from free MeCHO's O bonded to C; its own record has a doubt; its sort is unchecked against measurements. Its energy was slow to settle, probably as electrons drifted into a level that the hole pulls down, so every functional's value may include some or all of that transfer.", "HSE06": 0.59, "PBEsol": 0.53}, {"member": "amorphous HfO₂ with 6.7 OH per nm²", "note": "1s of O in MeCHO, bonded to C, and to 2 Hf of the surface; counted from free MeCHO's O bonded to C; its sort is unchecked against measurements", "r²SCAN": -2.53, "HSE06": -2.53, "PBEsol": -2.54}]}, {"quantity": "shift from free MeCHO's C bonded to 3 H and C, in eV", "methods_and_checks": ["Plane-wave PAW DFT in VASP 6.6.1, as the difference of total energies with and without a core hole, corrected on a surface for the hole's periodic images. Each functional takes the same structure, which r²SCAN+rVV10 in our DFT code relaxed, mostly from a learned potential's proposal. Each element's binding energies are tied to one measured line, so the functionals' agreement on their size shows little, and it's their changes between members that test them. The runs have a frozen core, and on our test molecules r²SCAN's 2p shifts of Al, Si, P and S were on average 6 to 7% larger than all-electron PySCF's, by up to 0.6 eV, and some metals' were off by as large a share or more. A small shift whose initial- and final-state parts nearly cancel can be off by a larger one. A member with unlike atoms of an element gives the sort that its note names. Unless the quantity names an element, that atom can be of another element from one member to the next, as the one that binds comes first. Outside metals each face has its own zero, its vacuum level, so a change of binding energy between faces includes that of their potentials, and spectra wouldn't show it as it stands. Members can differ in their site and coverage, and their own records have the known errors."], "members": [{"member": "amorphous Al₂O₃ with 7.2 OH per nm²", "note": "1s of C in MeCHO, bonded to 3 H and C; counted from free MeCHO's C bonded to 3 H and C; its own record has a doubt. Its energy was slow to settle, probably as electrons drifted into a level that the hole pulls down, so every functional's value may include some or all of that transfer. Its values, but for PBEsol's, are from a second start, which stops sooner, with less transfer of electrons, and where a transfer is real the first may be the better.", "HSE06": 0.13, "PBEsol": -0.06}, {"member": "amorphous SiO₂ with 4.1 OH per nm²", "note": "1s of C in MeCHO (which has no bond to the surface), bonded to 3 H and C; counted from free MeCHO's C bonded to 3 H and C; its sort is unchecked against measurements", "r²SCAN": -0.15, "HSE06": -0.17, "PBEsol": -0.22}, {"member": "amorphous HfO₂ with 6.7 OH per nm²", "note": "1s of C in MeCHO, bonded to 3 H and C; counted from free MeCHO's C bonded to 3 H and C; its sort is unchecked against measurements", "r²SCAN": -1.9, "HSE06": -1.89, "PBEsol": -1.93}]}, {"quantity": "shift from the substrate's own line, of a surface atom that the species has changed, in eV", "methods_and_checks": ["Plane-wave PAW DFT in VASP 6.6.1, as the difference of total energies with and without a core hole, corrected on a surface for the hole's periodic images. Each functional takes the same structure, which r²SCAN+rVV10 in our DFT code relaxed, mostly from a learned potential's proposal. Each element's binding energies are tied to one measured line, so the functionals' agreement on their size shows little, and it's their changes between members that test them. The runs have a frozen core, and on our test molecules r²SCAN's 2p shifts of Al, Si, P and S were on average 6 to 7% larger than all-electron PySCF's, by up to 0.6 eV, and some metals' were off by as large a share or more. A small shift whose initial- and final-state parts nearly cancel can be off by a larger one. A member with unlike atoms of an element gives the sort that its note names. Unless the quantity names an element, that atom can be of another element from one member to the next, as the one that binds comes first. Outside metals each face has its own zero, its vacuum level, so a change of binding energy between faces includes that of their potentials, and spectra wouldn't show it as it stands. Members can differ in their site and coverage, and their own records have the known errors."], "members": [{"member": "amorphous Al₂O₃ with 7.2 OH per nm²", "note": "2p3/2 of surface Al bonded to 5 O, and to O of the species", "r²SCAN": 0.68, "HSE06": 0.69, "PBEsol": 0.64}, {"member": "amorphous HfO₂ with 6.7 OH per nm²", "note": "4f7/2 of surface Hf bonded to 6 O, and to O of the species; its sort is unchecked against measurements", "r²SCAN": 0.43, "HSE06": 0.46, "PBEsol": 0.38}], "agreement": {"margin": 0.1, "all methods": {"on_each_member's_sign": {"agree": 2, "disagree": 0}, "on_each_pair's_order": {"agree": 1, "disagree": 0}}, "HSE06 against r²SCAN": {"on_each_member's_sign": {"agree": 2, "disagree": 0}, "on_each_pair's_order": {"agree": 1, "disagree": 0}, "mean_difference": 0.02, "mean_absolute_difference_as_percent_of_the_mean_size": 3.6, "mean_absolute_difference_in_changes_between_members_as_percent_of_their_mean_size": 8.0}, "PBEsol against r²SCAN": {"on_each_member's_sign": {"agree": 2, "disagree": 0}, "on_each_pair's_order": {"agree": 1, "disagree": 0}, "mean_difference": -0.045, "mean_absolute_difference_as_percent_of_the_mean_size": 8.1, "mean_absolute_difference_in_changes_between_members_as_percent_of_their_mean_size": 4.0}}}, {"quantity": "C 1s binding energy from the clean face's vacuum level, in eV", "methods_and_checks": ["Plane-wave PAW DFT in VASP 6.6.1, as the difference of total energies with and without a core hole, corrected on a surface for the hole's periodic images. Each functional takes the same structure, which r²SCAN+rVV10 in our DFT code relaxed, mostly from a learned potential's proposal. Each element's binding energies are tied to one measured line, so the functionals' agreement on their size shows little, and it's their changes between members that test them. The runs have a frozen core, and on our test molecules r²SCAN's 2p shifts of Al, Si, P and S were on average 6 to 7% larger than all-electron PySCF's, by up to 0.6 eV, and some metals' were off by as large a share or more. A small shift whose initial- and final-state parts nearly cancel can be off by a larger one. A member with unlike atoms of an element gives the sort that its note names. Unless the quantity names an element, that atom can be of another element from one member to the next, as the one that binds comes first. Outside metals each face has its own zero, its vacuum level, so a change of binding energy between faces includes that of their potentials, and spectra wouldn't show it as it stands. Members can differ in their site and coverage, and their own records have the known errors."], "members": [{"member": "amorphous SiO₂ with 4.1 OH per nm²", "note": "1s of C in MeCHO (which has no bond to the surface), bonded to H, O and C; its own record has a doubt; its sort is unchecked against measurements. Its energy was slow to settle, probably as electrons drifted into a level that the hole pulls down, so every functional's value may include some or all of that transfer. Its values, but for PBEsol's, are from a second start, which stops sooner, with less transfer of electrons, and where a transfer is real the first may be the better.", "HSE06": 294.62, "PBEsol": 294.28}, {"member": "amorphous HfO₂ with 6.7 OH per nm²", "note": "1s of C in MeCHO, bonded to H, O and C, and to O of the surface; its sort is unchecked against measurements", "r²SCAN": 292.4, "HSE06": 292.5, "PBEsol": 292.32}]}, {"quantity": "shift from free MeCHO's C bonded to H, O and C, in eV", "methods_and_checks": ["Plane-wave PAW DFT in VASP 6.6.1, as the difference of total energies with and without a core hole, corrected on a surface for the hole's periodic images. Each functional takes the same structure, which r²SCAN+rVV10 in our DFT code relaxed, mostly from a learned potential's proposal. Each element's binding energies are tied to one measured line, so the functionals' agreement on their size shows little, and it's their changes between members that test them. The runs have a frozen core, and on our test molecules r²SCAN's 2p shifts of Al, Si, P and S were on average 6 to 7% larger than all-electron PySCF's, by up to 0.6 eV, and some metals' were off by as large a share or more. A small shift whose initial- and final-state parts nearly cancel can be off by a larger one. A member with unlike atoms of an element gives the sort that its note names. Unless the quantity names an element, that atom can be of another element from one member to the next, as the one that binds comes first. Outside metals each face has its own zero, its vacuum level, so a change of binding energy between faces includes that of their potentials, and spectra wouldn't show it as it stands. Members can differ in their site and coverage, and their own records have the known errors."], "members": [{"member": "amorphous SiO₂ with 4.1 OH per nm²", "note": "1s of C in MeCHO (which has no bond to the surface), bonded to H, O and C; counted from free MeCHO's C bonded to H, O and C; its own record has a doubt; its sort is unchecked against measurements. Its energy was slow to settle, probably as electrons drifted into a level that the hole pulls down, so every functional's value may include some or all of that transfer. Its values, but for PBEsol's, are from a second start, which stops sooner, with less transfer of electrons, and where a transfer is real the first may be the better.", "HSE06": 0.46, "PBEsol": 0.26}, {"member": "amorphous HfO₂ with 6.7 OH per nm²", "note": "1s of C in MeCHO, bonded to H, O and C, and to O of the surface; counted from free MeCHO's C bonded to H, O and C; its sort is unchecked against measurements", "r²SCAN": -1.67, "HSE06": -1.66, "PBEsol": -1.7}]}]}